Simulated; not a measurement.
{"formula": "Pr2Zr2O7", "space_group": "Fd-3m", "property": "large polarons", "method": {"name": "r²SCAN, by Fröhlich's model and Feynman's solution of it, from the band masses, the Born charges and the vibrations at Γ", "program": "our DFT code", "known_error": "In our tests on six simple semiconductors and halides, the electrons' coupling lay within 20% of the value that follows from measurements in five (listed by Devreese, arXiv:cond-mat/0004497) and was half of it in CuCl (whose measured phonon we took from memory), and holes, edges of d or f bands and compounds of Pb, Bi or Po weren't tested; none of those tests used our PAW files with 4f in the core."}, "notes": ["With 4f held in the core, the band edges are those of the other electrons, and the real crystal may have a 4f level between them.", "Masses are in electron masses, at the polar phonons' energy from each band edge, and α is the Fröhlich coupling. The model leaves out short-range forces, which can trap a carrier whatever its α.", "The remaining notes are on the crystal's structure and ground state.", "Pr is calculated as trivalent, with its 4f electrons held in the core, so their moment and levels are left out. Its PAW file is pslibrary's, regenerated with an added f projector that was set by agreement with VASP.", "Pr's filled 4f level can really lie above the anions' bands, and narrow the gap greatly.", "The gap in r²SCAN is usually too narrow, unless a real 4f level lies inside it."], "values": {"electron_frohlich_coupling": 2.52, "electron_polaron_binding_meV": 182, "electron_polaron_mass_m_e": 1.4, "hole_frohlich_coupling": null, "hole_polaron_binding_meV": null, "hole_polaron_mass_m_e": null, "mean_longitudinal_polar_phonon_meV": 70}, "structure": {"origin_choice": 2, "cell": {"a": 10.764}, "sites": [["Pr", "16c", 0, 0, 0], ["Zr", "16d", 0.5, 0.5, 0.5], ["O", "8a", 0.125, 0.125, 0.125], ["O", "48f", 0.4171, 0.125, 0.125]], "relaxed_in": "r²SCAN", "starting_structure": "a calculated one from the Materials Project"}, "ground_state": {"method": "r²SCAN", "program": "our DFT code", "energy_above_hull_meV_per_atom": 0, "magnetic_order_without_4f_moments": "none"}, "notes_on_the_results": {"notes": ["ε∞ is 4.45 and ε₀ is 32.4, and 1/ε∞ − 1/ε₀, as a mean over directions, is 0.194. The longitudinal polar modes that screen most lie between 29 and 82 meV.", "Electrons, at Γ: the conductivity mass is 0.83, and α uses ⟨√m⟩² = 0.83. Summed over the polar modes, α is 2.52, and with a mean phonon of 70 meV the length √(ħ/2mω) is 8.1 Å. The polaron is bound by 182 meV, and its mass is 1.4.", "Holes, at X: the conductivity mass is 1.6, and α uses ⟨√m⟩² = 1.6, over 2 bands. Summed over the polar modes, α is 3.50, and with a mean phonon of 70 meV the length √(ħ/2mω) is 5.8 Å. The polaron is bound by 256 meV, and its mass is 3.6. The bands' mixing, which is left out, would make the polaron heavier. By direction and band, the masses run from about 0.79 to 2.7 or more, so one mass stands for them only roughly. So heavy a carrier, with so short a length, may really be a small polaron, which this model doesn't describe. None of these numbers for the holes counts as a value, since in r²SCAN another valley at Γ, or a flat stretch of the band, lies within 0.05 eV of their edge, and the model leaves that out."]}, "run_times": {"this_property": ["Our DFT code, r²SCAN DFPT Γ-point phonons, permittivity and Born charges with their ground state (22 atoms, 3×3×3 k-mesh, 4×4×4 k-mesh for the field's response in a reduced basis): 3.6 min on 16 vCPUs (AMD EPYC).", "Our DFT code, r²SCAN single point with band energies, 2 runs (22 atoms, 3×3×3 k-mesh): 9 s (bands at 49 k-points) and 9 s (bands at 56 k-points) on 16 vCPUs (AMD EPYC).", "Our DFT code, r²SCAN single point with band energies, 2 runs (22 atoms, 3×3×3 k-mesh, bands at 2 k-points): 7 to 8 s each on 4 vCPUs (AMD EPYC).", "Together these used 63 vCPU-minutes."]}}